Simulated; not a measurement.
{"what": "The passage of one Ir atom through monolayer h-BN with a divacancy.", "series": ["Metals through monolayer h-BN with a divacancy (the metal changes)", "Ir through openings in monolayer h-BN (the opening changes)", "Ir through sheets with a divacancy (the sheet changes)"], "method": "Plane-wave PAW DFT in our DFT code, with a smooth cutoff about 570 eV, Gaussian smearing of 0.01 eV, a dipole correction and a search for lower electronic states at each minimum and top. Structures, and every value that names no other method, are from r²SCAN+rVV10 on Γ alone, at its own lattice constant. The values of HSE06+rVV10, rev-vdW-DF2, RPBE are single points at those structures, and not their own minima or saddles. HSE06's rVV10 has our DFT code's own fitted damping. RPBE has no dispersion. The periodic cell is neutral, with one guest, and the sheet free-standing, with no substrate, metal film or field. Energies are static, with no zero-point or thermal terms, and with collinear spin and no spin–orbit coupling.", "search": "The learned potential PET-MAD-S 1.6 proposed the structures: it dropped the atom on up to ten spots of each face (or of one, where they're alike) and put it at 16 random places in the sheet, all within 2.5 Å of the defect's middle, and relaxed 5 ways through, of which 1 had its minima relaxed in DFT. The minima and tops given here were then relaxed in r²SCAN+rVV10, with every atom free and the cell fixed, the tops by a climbing elastic band. The atom was also dropped into the widest channel in r²SCAN+rVV10 itself. The path is the lowest over all those hops, which may be joined through copies by symmetry. Hops that looked far lower than the highest weren't climbed. No path was tried on which the atom stays behind in place of one of the sheet's, so a lower route may exist.", "lab_check": "The barriers are unchecked, as we found no measured one for a metal's passage through a known opening. Against related measurements, mostly on supported sheets or bulk crystals, r²SCAN+rVV10 missed two of our marks. Taking a top under the free atom's energy plus 0.3 eV as passable, it gave 4 of 5 reported outcomes (3 of them inferred with DFT's help), but not the only one that was blocked, Au at bilayer silica. For K on graphene it gave a binding 46% (0.46 eV) stronger, and a height just over 7% lower, than those on graphite, against marks of 25% and 7%. It met our marks on 6 bond lengths in graphene's holes (1.2% off on average; 4 are EXAFS fits of N-doped carbon powders) and on adatoms' sites and magnetism (5 of 6 right, but not Co's site).", "known_errors": "The search can miss a lower path or minimum. A second one, with other random starts and twice the effort, moved 5 of 58 random cases' barriers by over 0.1 eV: one down by 0.4 eV (53%), and four up by 8 to 14%. Another learned potential led DFT to a barrier over 0.1 eV lower in 2 of 27 (by 4 to 5%), and to such a deeper minimum in 1 of 28 (by 7% of its binding). Cells about twice as large moved 10 barriers by 0.05 eV on average (1.5% of their mean, but 45% of the smallest), and their binding energies by up to 7%, though the cases that depend most on the k-mesh weren't among them. In 4 cases VASP, on the same structures, differed by up to 0.02 eV in the barrier (at most 8%) and up to 0.13 eV in the binding energy (29% of that one).", "definitions": "A minimum counts if the guest has pulled none of the sheet's atoms from its place and lies within 3.3 Å of the defect's axis, or else only where no other was found. A landing is the lowest such one that an atom dropped from that side relaxed into, which can lie within the sheet, or at which the proposed paths stopped at over 0.5 Å from the middle on that side, if the way from there has the same top. A barrier is the path's top over that landing, so it leaves out the energy to get away again afterwards. The binding energy is the free atom's and the empty sheet's, less that of the deepest minimum that counts, which needn't lie on the path. A height is over the sheet's middle plane, as that lies about the atom. The solid metal is fcc Ir.", "empty_sheet": {"cell": "B35N35", "unstrained_lattice_constant_A": 2.499, "faces_are_alike": true, "widest_straight_channel_radius_to_the_nuclei_A": 1.9, "buckling_A": 0.02, "cell_moment_muB": {"r²SCAN+rVV10": 0.0, "HSE06+rVV10": 0.0, "rev-vdW-DF2": 0.0, "RPBE": 0.0}, "highest_filled_and_lowest_empty_level_from_the_upper_vacuum_eV": {"r²SCAN+rVV10": [-6.04, -4.43], "HSE06+rVV10": [-6.59, -4.02]}, "about": "This is the lowest form that was found from starts near the plain cut. One whose atoms have hopped to other sites could be lower.", "largest_move_as_the_opening_relaxed_A": 0.24}, "free_atom_moment_muB": {"r²SCAN+rVV10": 3.0, "HSE06+rVV10": 3.0, "rev-vdW-DF2": 3.0, "RPBE": 3.0}, "outcome": "In r²SCAN+rVV10 the opening holds the atom 8.2 eV more tightly than the perfect sheet does, so getting away costs more than passing.", "energies": {"barrier_from_above_eV": {"r²SCAN+rVV10": 0.67, "HSE06+rVV10": 0.58, "rev-vdW-DF2": 0.74, "RPBE": 0.81}, "binding_energy_eV": {"r²SCAN+rVV10": 9.29, "HSE06+rVV10": 9.24, "rev-vdW-DF2": 9.35, "RPBE": 8.23}, "top_over_the_free_atom_eV": {"r²SCAN+rVV10": -8.62, "HSE06+rVV10": -8.66, "rev-vdW-DF2": -8.61, "RPBE": -7.42}, "deepest_minimum_over_the_solid_metal_eV": {"r²SCAN+rVV10": -1.71}, "top_over_the_solid_metal_eV": {"r²SCAN+rVV10": -1.04}, "deepest_minimum_over_an_adatom_on_the_perfect_sheet_eV": {"r²SCAN+rVV10": -8.22, "HSE06+rVV10": -8.34, "rev-vdW-DF2": -8.36, "RPBE": -7.99}, "top_over_an_adatom_on_the_perfect_sheet_eV": {"r²SCAN+rVV10": -7.56, "HSE06+rVV10": -7.76, "rev-vdW-DF2": -7.62, "RPBE": -7.19}}, "agreement": {"barrier_from_above": "The 4 functionals span 0.23 eV (34% of r²SCAN+rVV10's value), and agree on the sign.", "binding_energy": "The 4 functionals span 1.12 eV (12% of r²SCAN+rVV10's value), and agree on the sign.", "top_over_the_free_atom": "The 4 functionals span 1.24 eV (14% of r²SCAN+rVV10's value), and agree on the sign."}, "rates": {"about": "log₁₀ of the passages a second of an atom at the upper landing, by Arrhenius's law with an assumed, and not calculated, attempt frequency of 10¹³ per second. It leaves out getting away on the far side, and the atom's leaving by easier ways.", "at_100_C": {"r²SCAN+rVV10": 4.0, "HSE06+rVV10": 5.2, "rev-vdW-DF2": 3.0, "RPBE": 2.1, "spread_in_decades": 3.1}, "at_400_C": {"r²SCAN+rVV10": 8.0, "HSE06+rVV10": 8.7, "rev-vdW-DF2": 7.5, "RPBE": 6.9, "spread_in_decades": 1.7}}, "landing_from_above": {"height_A": 0.83, "nearest_neighbours_A": {"N": [1.97, 2.03], "B": [2.09, 2.12]}, "guest_hirshfeld_moment_muB": 0.64, "guest_bader_charge_e": 0.2, "largest_move_of_a_sheet_atom_A": 0.5, "cell_moment_muB": {"r²SCAN+rVV10": 1.0, "HSE06+rVV10": 1.0, "rev-vdW-DF2": 1.0, "RPBE": 1.0}, "highest_filled_and_lowest_empty_level_from_the_upper_vacuum_eV": {"r²SCAN+rVV10": [-5.04, -4.08], "HSE06+rVV10": [-5.57, -3.77]}}, "top_of_the_path": {"height_A": 0.21, "nearest_neighbours_A": {"N": [1.91, 2.0, 2.32], "B": [1.94, 2.19, 2.4]}, "guest_hirshfeld_moment_muB": 0.7, "guest_bader_charge_e": 0.31, "largest_move_of_a_sheet_atom_A": 0.7, "cell_moment_muB": {"r²SCAN+rVV10": 1.0, "HSE06+rVV10": 1.0, "rev-vdW-DF2": 1.0, "RPBE": 1.0}, "highest_filled_and_lowest_empty_level_from_the_upper_vacuum_eV": {"r²SCAN+rVV10": [-5.22, -4.58], "HSE06+rVV10": [-5.84, -4.16]}, "energy_of_bending_the_sheet_alone_eV": 1.42}, "path": {"about": "From above to below, in r²SCAN+rVV10. Energies count from the landing from above, and the images' include the smearing's entropy.", "steps": [{"minimum_eV": 0.0, "height_A": 0.83, "nearest_neighbours_A": {"N": [1.97, 2.03], "B": [2.09, 2.12]}}, {"hop": "climbed", "top_eV": 0.67, "images_height_A": [0.83, 0.21, -0.49, -0.75, -0.83], "images_eV": [0.0, 0.67, 0.11, 0.06, 0.0], "images_cell_moment_muB": [1.0, 1.0, 1.0, 1.0, 1.0]}, {"minimum_eV": 0.0, "height_A": -0.83, "nearest_neighbours_A": {"N": [1.97, 2.03], "B": [2.09, 2.12]}}], "crosses_this_far_from_the_axis_A": 0.3}, "structures": {"about": "Cartesian positions in Å, from r²SCAN+rVV10, of the guest and of 24 of the sheet's atoms about its way.", "cell": [[14.996, 0.0, 0.0], [-7.498, 12.987, 0.0], [0.0, 0.0, 14.0]], "empty": ["B -1.95 2.53 0.00", "N -0.71 1.88 0.00", "N -1.90 3.98 0.00", "B 1.90 -3.95 0.00", "B 0.79 -1.63 0.00", "N 1.93 -2.51 0.00", "B 1.81 0.13 0.00", "N 3.14 -0.41 0.00", "B 0.60 2.41 0.00", "N 1.81 1.63 0.00", "B -0.63 4.66 0.00", "N 0.61 3.90 0.00", "B 3.19 -1.84 0.00", "B 4.37 0.33 0.00", "B 3.07 2.43 0.00", "N 4.35 1.77 0.00", "N -4.39 -0.34 0.00", "N -3.07 -2.48 0.00", "B -3.17 0.42 0.00", "N -1.98 -0.32 -0.01", "N -3.20 1.85 0.00", "B -0.57 -3.87 0.00", "B -1.79 -1.72 0.00", "N -0.51 -2.38 0.00"], "landing_from_above": ["Ir -0.07 0.03 1.01", "B -1.83 2.52 0.20", "N -0.56 1.89 0.37", "N -1.86 3.98 0.06", "B 1.85 -3.97 0.07", "B 0.54 -1.86 0.37", "N 1.83 -2.52 0.21", "B 1.84 0.44 0.20", "N 3.06 -0.34 0.12", "B 0.64 2.60 0.11", "N 1.89 1.86 0.04", "B -0.62 4.72 -0.02", "N 0.64 4.02 -0.04", "B 3.07 -1.79 0.16", "B 4.34 0.37 0.04", "B 3.14 2.56 -0.06", "N 4.38 1.81 -0.04", "N -4.33 -0.37 0.06", "N -3.14 -2.56 -0.06", "B -3.05 0.35 0.17", "N -1.84 -0.46 0.29", "N -3.08 1.79 0.18", "B -0.64 -4.02 -0.05", "B -1.89 -1.88 0.09", "N -0.65 -2.61 0.08"], "top_of_the_path": ["Ir 0.03 0.30 0.39", "B -1.93 2.62 0.35", "N -0.68 2.04 0.68", "N -1.90 4.04 0.13", "B 1.86 -3.96 -0.15", "B 0.59 -1.79 0.02", "N 1.85 -2.51 -0.11", "B 1.95 0.27 0.09", "N 3.16 -0.39 -0.08", "B 0.58 2.64 0.40", "N 1.82 1.77 0.32", "B -0.65 4.74 0.09", "N 0.62 4.03 0.17", "B 3.12 -1.83 -0.13", "B 4.40 0.35 -0.03", "B 3.10 2.50 0.18", "N 4.36 1.79 0.07", "N -4.32 -0.36 0.08", "N -3.12 -2.55 -0.01", "B -3.04 0.35 0.18", "N -1.82 -0.44 0.20", "N -3.11 1.81 0.22", "B -0.63 -4.01 -0.10", "B -1.87 -1.85 0.05", "N -0.62 -2.58 -0.03"]}, "run_times": ["relaxation with r²SCAN+rVV10 in our DFT code (2 atoms): 4 s on 8 vCPUs (AMD EPYC).", "starting structures, relaxed by the learned potential PET-MAD-S 1.6 (70 atoms): 67 s on 4 vCPUs (AMD EPYC).", "r²SCAN+rVV10 relaxations in our DFT code, with searches for lower electronic states, 22 runs (70 to 71 atoms): 45 to 275 s each on 16 vCPUs (AMD EPYC).", "a search for resting places and paths, by the learned potential PET-MAD-S 1.6 (71 atoms): 488 s on 8 vCPUs (AMD EPYC).", "r²SCAN+rVV10 climbing elastic band in our DFT code, with a search for lower electronic states at its top, 3 runs (71 atoms): 457 to 869 s each on 16 vCPUs (AMD EPYC).", "single points in our DFT code, with searches for lower electronic states, by r²SCAN+rVV10, rev-vdW-DF2, RPBE, 4 runs (1 to 71 atoms): 132 to 178 s each on 16 vCPUs (AMD EPYC, Intel Xeon).", "HSE06+rVV10 single point in our DFT code, started from r²SCAN+rVV10's, with searches for lower electronic states, 4 runs (1 to 71 atoms): 17 to 32 s each on one H200.", "single points in our DFT code, with searches for lower electronic states, by r²SCAN+rVV10 (70 atoms): 50 s on 16 vCPUs (AMD EPYC).", "r²SCAN+rVV10 relaxation of the solid metal in our DFT code (1 atoms): 9 s on 8 vCPUs (AMD EPYC)."]}